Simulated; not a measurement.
{"formula": "C14H18O2", "space_group": "P-1", "property": "band gap", "method": {"name": "HSE06, without phonons or spin–orbit coupling, but for the values that name the coupling", "program": "dft", "known_error": ""}, "notes": ["Coordinates of k are in the reciprocal axes of the conventional cell."], "structure": {"cell": {"a": 6.433, "b": 8.248, "c": 11.695, "alpha": 101.41, "beta": 97.14, "gamma": 111.36}, "sites": [["C", "2i", 0.0053, 0.3135, 0.2222], ["C", "2i", 0.0155, 0.2473, 0.9758], ["C", "2i", 0.1204, 0.1966, 0.2548], ["C", "2i", 0.1639, 0.8409, 0.5133], ["C", "2i", 0.18, 0.8393, 0.9941], ["C", "2i", 0.17, 0.4686, 0.1818], ["C", "2i", 0.2184, 0.7952, 0.8704], ["C", "2i", 0.2177, 0.3981, 0.0603], ["C", "2i", 0.2419, 0.7927, 0.4003], ["C", "2i", 0.3475, 0.2573, 0.2933], ["C", "2i", 0.3511, 0.6582, 0.3977], ["C", "2i", 0.3944, 0.5745, 0.2775], ["C", "2i", 0.4303, 0.2802, 0.7649], ["C", "2i", 0.4996, 0.4447, 0.309], ["H", "2i", 0.0114, 0.2578, 0.4988], ["H", "2i", 0.0155, 0.0569, 0.2495], ["H", "2i", 0.0417, 0.6285, 0.6972], ["H", "2i", 0.0309, 0.2084, 0.8841], ["H", "2i", 0.088, 0.5615, 0.1709], ["H", "2i", 0.1616, 0.9746, 0.5264], ["H", "2i", 0.2518, 0.5554, 0.439], ["H", "2i", 0.2667, 0.8318, 0.5913], ["H", "2i", 0.3191, 0.9461, 0.0619], ["H", "2i", 0.279, 0.5101, 0.0189], ["H", "2i", 0.3122, 0.9193, 0.8459], ["H", "2i", 0.3283, 0.7199, 0.8664], ["H", "2i", 0.2751, 0.206, 0.6953], ["H", "2i", 0.3587, 0.3531, 0.0718], ["H", "2i", 0.3809, 0.3408, 0.8428], ["H", "2i", 0.4237, 0.1675, 0.3165], ["H", "2i", 0.5158, 0.7297, 0.4623], ["H", "2i", 0.4975, 0.8127, 0.2118], ["O", "2i", 0.2165, 0.8591, 0.3183], ["O", "2i", 0.2951, 0.4997, 0.6477]], "relaxed_in": "r²SCAN+rVV10", "starting_structure": "a measured one from the Crystallography Open Database"}, "values": {"band_gap_eV": 3.95, "gap_type": "direct", "valence_top_at": "zone-boundary point k = (0, 0.5, −0.5)", "conduction_bottom_at": "zone-boundary point k = (0, 0.5, −0.5)", "least_direct_gap_eV": 3.95, "band_gap_with_spin_orbit_eV": 3.95}, "ground_state": {"method": "r²SCAN+rVV10", "program": "dft", "energy_above_hull_meV_per_atom": 159, "band_gap_eV": 2.99, "magnetic_order": "none"}, "notes_on_the_results": {"notes": ["The conduction bands are as low at Γ, to within 0.01 eV.", "Spin–orbit coupling doesn't change the gap in r²SCAN on this structure, and so is taken not to change HSE06's.", "The remaining notes are on the crystal's structure and ground state.", "Its volume ends 9% smaller than in the measured structure from which it began. The calculation leaves out thermal and zero-point expansion."]}, "run_times": {"this_property": ["HSE06 single point with band energies (68 atoms, 24 k-points, bands at 5 k-points): 32 s on 32 vCPUs (Intel Xeon).", "r²SCAN single point, 2 runs (68 atoms): 8 s (24 k-points) and 18 s (80 k-points) on 16 vCPUs (AMD EPYC).", "r²SCAN single point with band energies, 3 runs (68 atoms, 24 k-points): from 11 s (bands at 15 k-points) to 19 s (bands at 109 k-points) on 16 vCPUs (AMD EPYC), summing to 48 s.", "r²SCAN+SOC single point with band energies (68 atoms, 24 k-points, with a search for the band edges over many further k-points): 88 s on 16 vCPUs (AMD EPYC).", "Together these used 60 vCPU-minutes.", "Of these, the runs added for a study of the band edges with spin–orbit coupling (methods run: r²SCAN, r²SCAN+SOC) used 43 vCPU-minutes.", "A calculation may also rest on runs that weren't added for it."]}}